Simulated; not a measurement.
{"formula": "PbSbO2Cl", "space_group": "Cmcm", "property": "Bader charges", "method": {"name": "r²SCAN, with Bader's analysis of the density", "program": "our DFT code", "known_error": "In our tests on over 100 crystals, our DFT code's and VASP's mean charges of an element differed by 0.01 e in the median, and by about 0.3 e at most, in perchlorates, where our DFT code's match a calculation with all the electrons."}, "notes": ["A Bader charge is not an oxidation state: in a salt it's usually smaller, and in an alloy it also counts how the atoms share the space.", "Our own script averages the atoms' charges, and gives any maximum of the density on a bond between two like atoms of a non-metal or metalloid to those atoms.", "The values leave out spin–orbit coupling.", "The remaining notes are on the crystal's structure and ground state.", "The gap in r²SCAN is typically 20 to 30% too narrow, by our tests.", "With spin–orbit coupling a gap in r²SCAN is usually too narrow, so it needn't be nearer the real one than the gap without."], "structure": {"cell": {"a": 5.632, "b": 12.356, "c": 5.457}, "sites": [["Pb", "4c", 0, 0.1178, 0.25], ["Sb", "4c", 0, 0.4215, 0.25], ["O", "8e", 0.2741, 0, 0], ["Cl", "4c", 0, 0.7569, 0.25]], "relaxed_in": "r²SCAN", "starting_structure": "a measured one from the Crystallography Open Database"}, "values": {"mean_charges_e": {"Pb": 1.41, "Sb": 1.92, "O": -1.29, "Cl": -0.76}, "mean_basin_volumes_Å3": {"Pb": 21.6, "Sb": 18.6, "O": 13.3, "Cl": 28.0}}, "ground_state": {"method": "r²SCAN", "program": "our DFT code", "energy_above_hull_meV_per_atom": 0, "magnetic_order": "none"}, "run_times": {"this_property": ["Our DFT code, r²SCAN single point with Bader charges (10 atoms, 200 k-points): 15 s on 4 vCPUs (AMD EPYC)."]}}